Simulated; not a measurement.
{"material": "amorphous SiO₂/largely crystalline HfO₂ with an oxide layer of 75% Sc and 25% Al", "family": "dipole layers between amorphous silica and largely crystalline hafnia", "design": {"dopant": "Sc", "codopant": "Al", "share": 25}, "added_cations_1e14_per_cm2": {"Al": 1.81, "Sc": 5.44}, "method": "Learned potentials made this structure. NEP89 quenched the two films, and PET-MAD relaxed them, and then, with every mass set to 25 u, melted the middle of the stack at 5000 K, held it at 3200 K for 4.5 ps, cooled it to 1400 K in 9 ps and then to 100 K, and relaxed it. r²SCAN at 500 eV (PAW, Γ point, dipole correction) then relaxed it for up to 12 steps, towards 0.12 eV/Å. Atoms tagged 0 stayed where the potentials put them, and those tagged 2 moved as one body. The undoped stacks' and crystalline oxides' values were calculated beforehand in the DFT code, with the same PAW files. A threshold shift is the vacuum step of a blank, which is the same stack with a layer of HfO₂, less this stack's.", "check_against_measurements": "This method missed its check: for six elements, differences between mean shifts were 0.32 V off, where 0.25 was allowed and predicting no change gives 0.44. That supports a large change's direction, and not its size. The other quantities are unchecked. Measured with Al alone, in other stacks: +40 mV for each 10¹⁴/cm² (Suarez-Segovia et al., IEEE Electron Device Letters), and +0.12 V for 0.56 nm of its oxide (Zheng et al., IEEE Transactions on Electron Devices, 2022). Measured with Sc alone, in other stacks: −0.05 V for a whole film of its oxide, with fixed charge taken out (Adachi et al., ECS Transactions 11(4), 157, 2007).", "limits": "There is no silicon channel, gate metal or fixed charge, and the layer was put at the interface by hand. The potentials have no explicit long-range electrostatics. PET-MAD's energies favour large dipoles more than r²SCAN's do, so it probably exaggerates differences between layers. The slab's free faces can set its gap. The melt's height is fixed by an assumed volume for each oxide, which the added thickness mostly repeats.", "note": "This is one small glass. Its step scatters from glass to glass by 0.6 to 1.2 V, depending on the layer, so only the mean of many is a prediction. A state's shares are as the DFT code divides it among the atoms, and another division would give other shares.", "zero_of_the_shifts": "The blank only adds HfO₂ to HfO₂, which should shift nothing, yet its vacuum step lies 0.26 ± 0.05 V from that of the stack with no layer, for an unknown cause. So the zero of these shifts is unsure by about that much, and those from the blank were mostly more negative than the measured ones. This layer's mean shift is negative from the blank and positive from the stack with no layer, so the calculation doesn't show which way it moves a threshold.", "threshold_shift_of_all_cells_V": {"mean": -0.063, "standard_error": 0.067, "cells": 127, "mean_from_the_stack_with_no_layer": 0.198}, "r2SCAN": {"vacuum_step_hafnia_less_silica_eV": -0.216, "slab_gap_eV": 3.606, "highest_filled_state_shares": {"Si": 0.0, "O": 0.96, "Hf": 0.04, "Sc": 0.0, "Al": 0.0}, "lowest_empty_state_shares": {"Si": 0.02, "O": 0.37, "Hf": 0.05, "Sc": 0.55, "Al": 0.01}, "threshold_shift_V": -1.568, "largest_force_left_eV_per_angstrom": 0.064, "dopants": {"Al": {"effective_coordination_number": 3.91, "oxygen_bond_angstrom": 1.777, "share_of_its_oxygens_on_Si": 0.14, "share_of_its_oxygens_on_Hf": 0.86}, "Sc": {"effective_coordination_number": 4.71, "oxygen_bond_angstrom": 2.065, "share_of_its_oxygens_on_Si": 0.45, "share_of_its_oxygens_on_Hf": 0.6}}, "Si_O_Si_bridges": 43, "oxygens_on_one_Si": 10, "O_O_bonds": 0}, "structure_from_the_learned_potentials": {"cell_angstrom": [10.5, 10.5, 29.0], "elements": "Si Si Si O O Si O Si O O O O O Si O Si O Si O O O Si O O Si O O O O O Si Si Si O Si Si O Si O O O O Si O Si O O O O O Si Si O O O Si Si O O O Si O O Si O O O O O O O O O O Hf O Hf Hf Hf O O Hf O O O O O O Hf Hf O Hf Hf O O Hf Hf O O Hf Hf Hf O O O Hf O Hf O Hf Hf O O O O O Hf O O Hf O O O O O O O O O O Hf O O O O O Hf O O Hf O O O Hf O O O O Sc O O Sc O O Al O Al Sc O O O Sc Sc Sc", "tags": "01111111100001010101110111110010001100111110011111000000000100001001011121112222112112211221212212122121211122121112112211112121121122212122222111111111111111111111", "positions_angstrom": [[6.223, 4.49, 6.731], [5.321, 4.281, 9.52], [8.93, 2.298, 11.063], [2.14, 4.831, 11.456], [1.784, 8.684, 11.72], [2.422, 5.361, 9.939], [1.111, 4.968, 9.132], [1.819, 8.579, 13.347], [10.467, 7.336, 10.501], [4.187, 0.811, 6.08], [7.568, 8.087, 6.182], [6.368, 3.982, 8.259], [7.666, 4.291, 5.983], [5.676, 7.714, 12.677], [9.73, 7.758, 7.663], [4.492, 2.056, 11.606], [4.166, 2.169, 8.274], [6.467, 0.109, 12.596], [9.373, 4.705, 7.917], [7.966, 3.056, 12.166], [3.14, 2.571, 12.3], [3.5, 6.311, 14.107], [4.89, 8.663, 6.535], [4.223, 6.227, 15.522], [9.256, 7.452, 11.548], [6.001, 5.583, 10.204], [8.011, 6.833, 10.671], [6.888, 10.376, 11.066], [3.679, 10.112, 8.374], [10.27, 10.38, 7.391], [7.473, 0.175, 9.552], [9.988, 9.17, 8.404], [6.169, 7.696, 6.991], [6.127, 0.39, 8.556], [6.533, 7.105, 10.039], [2.437, 3.949, 12.785], [9.416, 6.224, 5.634], [9.2, 7.764, 6.128], [9.786, 3.504, 10.353], [3.566, 4.792, 13.579], [4.172, 7.329, 13.068], [2.909, 9.613, 13.863], [1.38, 8.072, 10.269], [8.571, 9.499, 9.082], [10.389, 3.931, 8.93], [5.685, 7.991, 11.084], [8.176, 1.619, 9.759], [5.304, 3.176, 10.734], [2.529, 6.987, 9.893], [9.815, 1.183, 11.795], [9.216, 4.729, 6.287], [3.746, 9.859, 6.754], [6.428, 7.874, 8.614], [5.076, 3.48, 6.125], [2.205, 9.547, 6.213], [0.645, 10.102, 6.057], [0.906, 2.618, 6.388], [0.977, 9.071, 9.025], [0.717, 1.18, 5.586], [3.772, 4.735, 9.264], [3.995, 2.358, 6.654], [5.842, 6.102, 6.693], [2.51, 2.918, 6.262], [4.596, 0.791, 9.037], [4.185, 0.854, 10.575], [0.59, 2.769, 8.008], [10.373, 3.712, 5.711], [1.949, 6.975, 14.023], [10.183, 8.895, 5.362], [5.978, 9.211, 13.355], [8.922, 8.855, 12.188], [2.75, 1.658, 15.538], [9.827, 4.731, 21.816], [3.109, 0.902, 18.041], [8.434, 5.008, 16.796], [2.139, 3.513, 17.096], [1.078, 0.596, 22.109], [6.327, 8.505, 23.206], [2.823, 3.258, 23.208], [6.327, 9.978, 21.816], [4.903, 3.383, 17.446], [9.934, 2.246, 19.44], [6.327, 2.006, 21.623], [4.757, 5.997, 19.97], [4.68, 7.481, 17.957], [4.575, 1.962, 23.581], [1.077, 1.966, 23.581], [4.887, 8.787, 19.966], [6.799, 2.347, 17.885], [9.827, 3.26, 23.208], [2.828, 9.981, 21.822], [9.628, 7.312, 19.564], [6.324, 3.257, 23.207], [9.587, 6.649, 15.633], [1.077, 7.214, 23.581], [9.83, 8.509, 23.21], [4.611, 9.831, 18.227], [2.827, 2.009, 21.622], [0.145, 1.546, 17.509], [4.577, 0.595, 22.107], [4.575, 5.843, 22.101], [8.294, 9.942, 17.984], [6.33, 7.255, 21.619], [8.032, 6.181, 20.034], [8.073, 1.962, 23.579], [1.332, 10.407, 18.218], [9.782, 5.99, 18.078], [4.731, 5.584, 17.289], [8.078, 7.212, 23.574], [1.076, 5.848, 22.105], [6.313, 7.367, 19.446], [1.073, 4.409, 23.634], [8.035, 8.644, 19.518], [8.478, 3.508, 18.376], [1.196, 3.787, 13.828], [4.576, 4.403, 23.629], [1.043, 4.93, 18.154], [0.726, 0.701, 19.952], [9.833, 2.011, 21.624], [2.828, 8.507, 23.208], [6.748, 5.903, 17.586], [8.592, 4.483, 14.298], [0.364, 8.981, 13.961], [1.116, 6.496, 19.836], [8.075, 4.404, 23.63], [5.613, 0.954, 18.706], [9.829, 9.981, 21.821], [8.254, 1.036, 19.218], [0.726, 3.709, 19.57], [6.326, 4.728, 21.816], [3.15, 7.254, 19.528], [10.41, 4.244, 16.27], [4.578, 7.21, 23.574], [2.826, 7.258, 21.621], [9.838, 7.26, 21.622], [1.517, 9.756, 16.254], [8.076, 5.843, 22.103], [2.609, 8.99, 18.752], [2.824, 4.731, 21.819], [8.077, 0.593, 22.108], [4.579, 9.652, 23.633], [8.076, 9.653, 23.633], [1.079, 9.657, 23.638], [0.832, 2.499, 15.761], [9.858, 1.618, 14.686], [7.579, 0.535, 13.714], [6.643, 6.543, 13.158], [7.25, 3.464, 16.125], [8.078, 2.475, 14.557], [2.83, 5.82, 18.056], [4.575, 10.045, 16.081], [10.372, 5.447, 14.322], [8.612, 9.385, 15.917], [10.176, 8.948, 18.111], [2.968, 10.377, 15.411], [5.408, 1.343, 12.741], [3.457, 2.373, 17.137], [7.844, 5.11, 12.538], [6.526, 9.096, 17.52], [9.548, 6.216, 12.599], [7.319, 0.964, 16.534], [9.567, 10.428, 13.261], [10.312, 8.486, 15.93], [6.564, 9.828, 15.591]]}, "structure_after_r2SCAN": {"cell_angstrom": [10.5, 10.5, 29.0], "elements": "Si Si Si O O Si O Si O O O O O Si O Si O Si O O O Si O O Si O O O O O Si Si Si O Si Si O Si O O O O Si O Si O O O O O Si Si O O O Si Si O O O Si O O Si O O O O O O O O O O Hf O Hf Hf Hf O O Hf O O O O O O Hf Hf O Hf Hf O O Hf Hf O O Hf Hf Hf O O O Hf O Hf O Hf Hf O O O O O Hf O O Hf O O O O O O O O O O Hf O O O O O Hf O O Hf O O O Hf O O O O Sc O O Sc O O Al O Al Sc O O O Sc Sc Sc", "tags": "01111111100001010101110111110010001100111110011111000000000100001001011121112222112112211221212212122121211122121112112211112121121122212122222111111111111111111111", "positions_angstrom": [[6.223, 4.49, 6.731], [5.366, 4.319, 9.527], [8.964, 2.3, 11.034], [2.27, 4.961, 11.39], [2.047, 8.693, 11.599], [2.477, 5.392, 9.836], [1.139, 4.946, 9.102], [2.097, 8.687, 13.223], [10.596, 7.357, 10.525], [4.187, 0.811, 6.08], [7.568, 8.087, 6.182], [6.368, 3.982, 8.259], [7.666, 4.291, 5.983], [5.897, 7.793, 12.667], [9.73, 7.758, 7.663], [4.567, 2.072, 11.583], [4.166, 2.169, 8.274], [6.585, 0.204, 12.585], [9.373, 4.705, 7.917], [8.017, 3.058, 12.141], [3.216, 2.642, 12.22], [3.722, 6.385, 14.038], [4.89, 8.663, 6.535], [4.487, 6.282, 15.418], [9.342, 7.495, 11.513], [6.04, 5.625, 10.207], [8.137, 6.855, 10.579], [6.964, 10.476, 11.054], [3.679, 10.112, 8.374], [10.27, 10.38, 7.391], [7.5, 0.217, 9.524], [9.988, 9.17, 8.404], [6.169, 7.696, 6.991], [6.127, 0.39, 8.556], [6.632, 7.124, 10.029], [2.611, 4.063, 12.686], [9.416, 6.224, 5.634], [9.2, 7.764, 6.128], [9.813, 3.536, 10.361], [3.769, 4.877, 13.465], [4.382, 7.411, 13.001], [3.193, 9.744, 13.678], [1.49, 8.081, 10.211], [8.571, 9.499, 9.082], [10.389, 3.931, 8.93], [5.882, 8.074, 11.078], [8.229, 1.657, 9.687], [5.374, 3.189, 10.706], [2.592, 7.006, 9.698], [9.858, 1.171, 11.722], [9.216, 4.729, 6.287], [3.746, 9.859, 6.754], [6.428, 7.874, 8.614], [5.076, 3.48, 6.125], [2.205, 9.547, 6.213], [0.645, 10.102, 6.057], [0.906, 2.618, 6.388], [0.977, 9.071, 9.025], [0.717, 1.18, 5.586], [3.828, 4.741, 9.194], [3.995, 2.358, 6.654], [5.842, 6.102, 6.693], [2.51, 2.918, 6.262], [4.596, 0.791, 9.037], [4.225, 0.859, 10.578], [0.59, 2.769, 8.008], [10.373, 3.712, 5.711], [2.186, 7.095, 13.967], [10.183, 8.895, 5.362], [6.197, 9.28, 13.346], [8.998, 8.884, 12.183], [3.061, 1.859, 15.32], [10.255, 5.021, 21.564], [3.461, 1.135, 17.807], [8.754, 5.222, 16.671], [2.45, 3.727, 16.85], [1.506, 0.886, 21.857], [6.755, 8.794, 22.954], [3.251, 3.548, 22.956], [6.755, 10.268, 21.565], [5.205, 3.593, 17.342], [10.319, 2.498, 19.242], [6.754, 2.296, 21.371], [5.185, 6.235, 19.666], [5.03, 7.76, 17.696], [5.003, 2.251, 23.329], [1.505, 2.256, 23.329], [5.244, 9.009, 19.749], [7.113, 2.586, 17.817], [10.255, 3.55, 22.956], [3.256, 10.271, 21.571], [10.038, 7.579, 19.337], [6.752, 3.546, 22.956], [9.816, 6.838, 15.446], [1.505, 7.504, 23.33], [10.258, 8.799, 22.958], [4.942, 10.058, 18.028], [3.255, 2.298, 21.371], [0.435, 1.732, 17.31], [5.004, 0.884, 21.856], [5.002, 6.133, 21.85], [8.688, 10.234, 17.802], [6.758, 7.544, 21.367], [8.445, 6.462, 19.782], [8.501, 2.251, 23.328], [1.695, 10.644, 17.998], [10.181, 6.261, 17.846], [5.11, 5.79, 17.215], [8.506, 7.501, 23.323], [1.504, 6.138, 21.854], [6.734, 7.664, 19.196], [1.501, 4.698, 23.383], [8.449, 8.925, 19.311], [8.834, 3.749, 18.239], [1.375, 3.913, 13.711], [5.003, 4.692, 23.377], [1.413, 5.167, 17.925], [1.137, 0.961, 19.72], [10.261, 2.3, 21.373], [3.256, 8.797, 22.956], [7.123, 6.202, 17.427], [8.833, 4.552, 14.224], [0.637, 9.112, 13.798], [1.509, 6.746, 19.614], [8.503, 4.694, 23.379], [5.97, 1.145, 18.577], [10.257, 10.271, 21.57], [8.626, 1.275, 19.094], [1.114, 3.948, 19.333], [6.754, 5.018, 21.564], [3.534, 7.505, 19.299], [10.707, 4.431, 16.106], [5.006, 7.499, 23.323], [3.254, 7.548, 21.369], [10.265, 7.55, 21.37], [1.858, 9.958, 16.038], [8.504, 6.133, 21.852], [2.958, 9.222, 18.526], [3.252, 5.02, 21.568], [8.504, 0.883, 21.856], [5.007, 9.941, 23.381], [8.503, 9.943, 23.382], [1.507, 9.946, 23.386], [1.116, 2.674, 15.561], [10.099, 1.752, 14.56], [7.709, 0.666, 13.673], [6.846, 6.608, 13.136], [7.49, 3.704, 16.074], [8.291, 2.562, 14.581], [3.197, 6.04, 17.87], [4.917, 10.269, 15.879], [10.584, 5.579, 14.198], [8.99, 9.638, 15.678], [10.547, 9.198, 17.89], [3.302, 10.578, 15.196], [5.47, 1.38, 12.737], [3.776, 2.613, 16.911], [7.996, 5.114, 12.519], [6.916, 9.338, 17.373], [9.652, 6.244, 12.519], [7.665, 1.218, 16.408], [9.707, 10.481, 13.264], [10.651, 8.644, 15.784], [6.903, 10.009, 15.466]]}, "run_times": ["melt and quench of 2 cells with the learned potential PET-MAD, 64 runs (164 atoms): 2,057 to 5,938 s each on 4 vCPUs (AMD EPYC, Intel Xeon).", "r²SCAN relaxation, 128 runs (164 atoms): 103 to 852 s each on 16 vCPUs (AMD EPYC, Intel Xeon).", "HSE06 single point, 4 runs (164 atoms): 403 to 654 s each on 16 vCPUs (AMD EPYC)."]}